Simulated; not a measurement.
{"title": "CH₃* → CH₂* + H*, at two neighbouring top atoms (C–CH₃ and bare C) on otherwise H-covered diamond(111)", "sort": "decomposition of an adsorbed fragment", "process": "epitaxy on diamond from the vapour, or its doping, pretreatment or contamination", "equation": "CH₃* → CH₂* + H*", "surface": "H-covered diamond(111): unreconstructed. Each dangling bond bears H, except at the reacting site. The site is two neighbouring top atoms (C and C), of which the first bears CH₃ and the second nothing. What it costs to uncover a site isn't counted. In the equation, * marks a group on the surface.", "series": [{"series": "decomposition of an adsorbed fragment, as the face changes (reaction: CH₃* → CH₂* + H*; crystal: diamond; cover of the other sites: H; other atom's group: nothing)", "what_changes": "the face", "here": "(111), at two neighbouring top atoms (C–CH₃ and bare C)"}, {"series": "decomposition of an adsorbed fragment, as the reaction changes (crystal: diamond; face: (111); cover of the other sites: H; site: two neighbouring top atoms; other atom's group: nothing)", "what_changes": "the reaction", "here": "CH₃* → CH₂* + H*, at two neighbouring top atoms (C–CH₃ and bare C)"}], "method": {"slab": "The slab has 6 atomic layers, and was built at the bulk's r²SCAN+rVV10 lattice constants. Its lowest two layers are held, as is the underside's ending of H. The top's reconstruction and cover were chosen, and weren't tested against others. For this record DFT relaxed all but the 48 held atoms of the slab's 130 (C₉₇H₃₃), in a periodic cell of 10.06 by 10.06 Å at 120° (0.88 nm²) that is 20 Å high. Any DFT that went into making the slab beforehand, as for its lattice constants, was done in our DFT code, another plane-wave PAW code.", "dft": "Plane-wave PAW DFT in VASP 6.6.1, with a cutoff of 500 eV, a 2×2 mesh of k-points shifted from Γ by 0.5 and 0.5 of a step, Gaussian smearing of 0.02 eV and a dipole correction. The PAW datasets are VASP's C_GW_new and H_GW, whose projectors are applied in real space on slabs. Structures were converged on r²SCAN+rVV10's own forces, to 0.03 eV/Å unless a doubt says otherwise, by our optimiser, in which a learned potential only chooses the next point. Each energy is then a single point from a fresh start, with its total moment held at a whole number. Where a closed shell on a slab had orbitals that polarise easily, or a narrow gap, a start with opposed moments was tried too, and a triplet if that won, if the gap was narrow or, in r²SCAN+rVV10, if one atom had filled and empty levels close together. A molecule with a small gap was tried at other total moments. Other methods began from r²SCAN+rVV10's moments, and on a slab kept an open shell's total. The lowest state is given, and that search can miss a lower one. The values in HSE06-D3(BJ), rev-vdW-DF2 and RPBE are such single points on r²SCAN+rVV10's structures, and not those methods' own minima or saddles. RPBE has no dispersion term, so can put a state that dispersion binds, as it does a large adsorbed molecule, far too high. Short launches in RPBE start each run, seed its spins, and print the charges of r²SCAN+rVV10's orbitals, which they then hold still. Their energies and forces, of which VASP can warn, aren't used.", "search": "Paths were searched with the potential PET-MAD (PET-MAD-S 1.6, learned from r²SCAN without spin), with D3(BJ) added. From 1 choice of reacting atoms it relaxed 95 poses with the bonds half made, tried to climb from 1 of them to saddles, and drove the bonds from 10 other starts, and found 11 paths, repeats included. One of the lowest paths was then tried in DFT. Each saddle has a negative curvature in DFT, and was followed down on both sides. A lower path, or another reaction altogether, may exist.", "clusters": "A value “on a cluster” is the slab's in HSE06-D3(BJ), plus the named method's less HSE06-D3(BJ)'s on C6H13, which is cut from each structure around the reacting atoms, with H on its 10 cut bonds. A gas is its own cluster. Those runs are PySCF's, all-electron and scalar-relativistic (X2C), with density fitting and no counterpoise correction. The functionals are in x2c-TZVPPall with added diffuse functions, and the VV10 and rVV10 terms are evaluated on densities that were converged without them. CCSD(T) is on restricted Hartree–Fock orbitals in x2c-TZVPPall, with a frozen core, and without the empty natural orbitals that MP2 and HSE06 hardly fill. MP2 adds those orbitals and the step to x2c-QZVPPall with diffuse functions, without extrapolating. Whatever the cluster leaves out, such as most of a molecule's binding by dispersion, stays the hybrid's. As a test of the cut, the change from r²SCAN+rVV10 to HSE06-D3(BJ) in the barrier differs by 0.01 eV between cluster and slab, or 1% of that value. In six other cases, ωB97M-V's values on a cluster lay a mean 0.07 eV (6%) from its values on the whole slab in our DFT code, mostly binding more, and 0.19 eV (25%) for one adsorption.", "zero_point_terms": "They are harmonic, from the vibrations of 9 atoms at and around the reacting bonds, with all the others held. Each is for r²SCAN+rVV10's own states, and needn't suit a method whose value is between others. DFT's are from central differences of 0.03 Å, which soften the turning of an X–H, so that a free H₂'s or HF's reads up to about 200i cm⁻¹. "}, "known_errors": ["This sort of step missed our check against measurements. Against a barrier that we estimated from the measured lifetime of SiH₃ on Si(001) and an assumed prefactor, with zero-point terms added and the lowest of our mechanisms, r²SCAN+rVV10 was 0.34 eV too low (36% of its size). On the same structures the error was 0.34 eV (37%) in HSE06-D3(BJ), 0.53 eV (56%) in rev-vdW-DF2, 0.40 eV (43%) in RPBE. These checks, and any counts of repeated searches, are from calculations in our DFT code, another code. On our DFT code's structures for 81 cases, VASP's barriers and energies differed from that code's by a mean 0.016 eV in r²SCAN+rVV10 (1.4% of their mean size), by 0.009 eV or less in HSE06-D3(BJ) and RPBE (under 1%), and by 0.031 eV in rev-vdW-DF2 (3%). In the 38 quickest of 64 cases that were repeated whole, r²SCAN+rVV10's values differed by a median 0.013 eV (1%). But three of those searches ended with another path or site, and had values up to fourfold, or 1.5 eV, apart.", "In 94 random steps of this kind, a second search with two to four times the tries found a path more than 0.1 eV lower, or one with no barrier, in 6, where barriers averaged 1.0 eV. Six slower ones hadn't ended, and neither search can find a mechanism that wasn't among its routes.", "In our DFT code, a finer k-mesh moved barriers and reaction energies by under 0.01 eV on average (under 1%), and by 0.17 eV at most.", "Energies are electronic ones, extrapolated to no smearing, with no zero-point, thermal or entropy terms and no spin–orbit coupling. They hold for this slab and coverage, and the slab's size wasn't varied for this case."], "reacting_bonds": {"site_and_mechanism": "the group's H moves to a surface C atom that is two bonds from its site", "bonds_to_form": ["H130–C1"], "bonds_to_break": ["C127–H130"]}, "outcome": "One saddle was found on the path.", "values": [{"quantity": "barrier", "definition": "The energy of the saddle less that of the surface before the step.", "eV": {"r²SCAN+rVV10": 1.22, "CCSD(T) on a cluster": 1.32, "HSE06-D3(BJ)": 1.26, "rev-vdW-DF2": 1.09, "RPBE": 1.16, "ωB97M-V on a cluster": 1.35}, "agreement": "The slab's 3 methods with dispersion span 0.17 eV, or 14% of r²SCAN+rVV10's value.", "zero_point_term_to_add_eV": {"r²SCAN+rVV10": -0.15}}, {"quantity": "reverse barrier", "definition": "The energy of the saddle less that of the path's end.", "eV": {"r²SCAN+rVV10": 1.18, "CCSD(T) on a cluster": 1.35, "HSE06-D3(BJ)": 1.23, "rev-vdW-DF2": 1.02, "RPBE": 1.05, "ωB97M-V on a cluster": 1.36}, "agreement": "The slab's 3 methods with dispersion span 0.21 eV, or 18% of r²SCAN+rVV10's value.", "zero_point_term_to_add_eV": {"r²SCAN+rVV10": -0.09}}, {"quantity": "reaction energy", "definition": "The energy of the path's end less that of the surface before the step. It's negative where the step releases energy. The product is the minimum in which this path ends, and may not be the lowest.", "eV": {"r²SCAN+rVV10": 0.04, "CCSD(T) on a cluster": -0.04, "HSE06-D3(BJ)": 0.04, "rev-vdW-DF2": 0.07, "RPBE": 0.11, "ωB97M-V on a cluster": -0.01}, "agreement": "The slab's 3 methods with dispersion agree on the sign, and span 0.03 eV. RPBE, without dispersion, has the same sign as r²SCAN+rVV10. CCSD(T) on a cluster has the opposite sign to r²SCAN+rVV10.", "zero_point_term_to_add_eV": {"r²SCAN+rVV10": -0.06}}], "rate_constants": {"about": "log₁₀ of rates in s⁻¹ over one saddle at one site, by harmonic transition-state theory. Each takes its method's energies, and r²SCAN+rVV10's quantum vibrations of the atoms that the zero-point terms cover, with those under 50 cm⁻¹ raised to that. The spread is that of the methods with dispersion. It isn't the whole error, since tunnelling, other paths, anharmonic motion and the other atoms' entropy are left out. None is given where a barrier is too low for the theory, or from a molecule that the method binds by under 3kT. They haven't been checked against measurements, and aren't rates of growth or etching.", "tables": [{"of": "From the surface before the step over the saddle.", "rates": [{"celsius": 700, "log10_per_second": {"r²SCAN+rVV10": 7.2, "CCSD(T) on a cluster": 6.8, "HSE06-D3(BJ)": 7.0, "rev-vdW-DF2": 7.9, "RPBE": 7.5, "ωB97M-V on a cluster": 6.6}, "spread_in_decades": 1.3}, {"celsius": 900, "log10_per_second": {"r²SCAN+rVV10": 8.2, "CCSD(T) on a cluster": 7.8, "HSE06-D3(BJ)": 8.0, "rev-vdW-DF2": 8.8, "RPBE": 8.5, "ωB97M-V on a cluster": 7.7}, "spread_in_decades": 1.1}, {"celsius": 1100, "log10_per_second": {"r²SCAN+rVV10": 8.9, "CCSD(T) on a cluster": 8.6, "HSE06-D3(BJ)": 8.8, "rev-vdW-DF2": 9.4, "RPBE": 9.2, "ωB97M-V on a cluster": 8.5}, "spread_in_decades": 0.9}]}, {"of": "Backwards from the path's end over the saddle.", "rates": [{"celsius": 700, "log10_per_second": {"r²SCAN+rVV10": 6.6, "CCSD(T) on a cluster": 5.7, "HSE06-D3(BJ)": 6.4, "rev-vdW-DF2": 7.5, "RPBE": 7.3, "ωB97M-V on a cluster": 5.7}, "spread_in_decades": 1.8}, {"celsius": 900, "log10_per_second": {"r²SCAN+rVV10": 7.6, "CCSD(T) on a cluster": 6.9, "HSE06-D3(BJ)": 7.4, "rev-vdW-DF2": 8.3, "RPBE": 8.2, "ωB97M-V on a cluster": 6.8}, "spread_in_decades": 1.5}, {"celsius": 1100, "log10_per_second": {"r²SCAN+rVV10": 8.3, "CCSD(T) on a cluster": 7.7, "HSE06-D3(BJ)": 8.1, "rev-vdW-DF2": 8.9, "RPBE": 8.8, "ωB97M-V on a cluster": 7.6}, "spread_in_decades": 1.3}]}]}, "notes": ["HSE06-D3(BJ)'s exact exchange is on VASP's coarser grid (PRECFOCK = Fast). "], "states": {"about": "All of these are r²SCAN+rVV10's, unless a key names another method. An atom's number is its place in the cell, and a bonded neighbour is any atom within about 1.3 times the sum of the covalent radii, which at a saddle can be a mere contact. Energies count from the surface before the step, with any arriving gas far away. An imaginary wavenumber is from DFT's curvature along a direction that the optimiser's model gave, so its size is roughly a lower limit. Stiff vibrations are the harmonic ones above 1300 cm⁻¹, of the atoms around the reacting bonds alone. An atom's moment is that within its Voronoi cell. A slab's gap and edges are those of the whole thin slab at its k-points, surface states and underside included, so they aren't the material's own. Those points omit Γ, so they can overstate even the slab's gap, and serve only to compare states. The dipole is the whole cell's, and is positive where its positive end is on top. Bader's charges are from VASP's smooth valence density, in basins that critic2 found, and in tests lay up to 0.23 e from those of our DFT code (about 6% of Si's, and 10% of H's). ", "in_order": [{"state": "the surface before the step", "is": "a minimum", "energy_eV": 0.0, "lengths_Å": {"H130–C1": 2.49, "C127–H130": 1.09}, "stiff_vibrations_per_cm": [1384, 1480, 1493, 3035, 3105, 3126], "bonded_neighbours_Å": {"C1": "C29 1.49, C18 1.50, C17 1.50", "C127": "H128 1.09, H129 1.09, H130 1.09, C6 1.54", "H130": "C127 1.09"}, "bader_charges_e": {"C1": -0.08, "C127": 0.06, "H130": 0.01}, "moments_muB": {"cell": 1.0, "C1": 0.7}, "gap_eV": {"r²SCAN+rVV10": 2.3, "HSE06-D3(BJ)": 3.01}, "band_edges_from_the_vacuum_eV": {"r²SCAN+rVV10": {"highest_filled": -4.04, "lowest_empty": -1.74}, "HSE06-D3(BJ)": {"highest_filled": -4.44, "lowest_empty": -1.43}}, "dipole_e_Å": -0.1}, {"state": "the path's start", "is": "a minimum", "energy_eV": 0.0, "lengths_Å": {"H130–C1": 2.47, "C127–H130": 1.09}}, {"state": "the saddle", "is": "a saddle", "energy_eV": 1.22, "lengths_Å": {"H130–C1": 1.42, "C127–H130": 1.49}, "angles_deg": {"C127–H130–C1": 129}, "imaginary_wavenumber_per_cm": 1971, "stiff_vibrations_per_cm": [1353, 1457, 1544, 3101, 3172], "bonded_neighbours_Å": {"C1": "C18 1.51, C17 1.52, C29 1.53", "C127": "H128 1.09, H129 1.09, C6 1.52", "H130": "none"}, "bader_charges_e": {"C1": -0.1, "C127": -0.01, "H130": 0.09}, "moments_muB": {"cell": 1.0, "C127": 0.36, "C1": 0.34}, "gap_eV": {"r²SCAN+rVV10": 1.57, "HSE06-D3(BJ)": 2.35}, "dipole_e_Å": -0.11}, {"state": "the path's end", "is": "a minimum", "energy_eV": 0.04, "lengths_Å": {"H130–C1": 1.11, "C127–H130": 2.57}, "stiff_vibrations_per_cm": [1310, 1316, 1452, 2932, 3147, 3239], "bonded_neighbours_Å": {"C1": "H130 1.11, C29 1.53, C18 1.53, C17 1.53", "C127": "H128 1.08, H129 1.08, C6 1.50", "H130": "C1 1.11"}, "bader_charges_e": {"C1": 0.01, "C127": -0.05, "H130": -0.02}, "moments_muB": {"cell": 1.0, "C127": 0.69}, "gap_eV": {"r²SCAN+rVV10": 2.07, "HSE06-D3(BJ)": 2.82}, "dipole_e_Å": -0.06}]}, "structures": {"about": "Positions in Å of the reacting groups and the atoms that hold them, with the vacuum along +z. The slab is periodic in its plane, so two bonded atoms may be printed a cell apart. The minima and saddles are r²SCAN+rVV10's.", "the path's start": "C1 1.26 0.72 11.58; C6 2.51 2.90 11.75; C17 0.00 1.45 11.21; C18 2.51 1.45 11.21; C29 1.26 -0.72 11.21; C127 2.47 2.84 13.30; H128 3.46 2.72 13.74; H129 2.04 3.73 13.75; H130 1.88 1.98 13.62", "the saddle": "C1 1.28 0.76 11.65; C6 2.49 2.87 11.73; C17 0.00 1.46 11.21; C18 2.53 1.45 11.15; C29 1.26 -0.71 11.24; C127 2.31 2.60 13.22; H128 3.18 2.28 13.79; H129 1.69 3.28 13.80; H130 1.56 1.34 12.92", "the path's end": "C1 1.26 0.72 11.68; C6 2.51 2.91 11.75; C17 0.00 1.45 11.20; C18 2.52 1.45 11.21; C29 1.26 -0.73 11.19; C127 2.50 2.91 13.25; H128 3.24 2.36 13.82; H129 1.76 3.44 13.82; H130 1.25 0.72 12.79"}, "run_times": ["relaxations with the learned potential PET-MAD and D3(BJ) (130 atoms): 102 s on 8 vCPUs (AMD EPYC).", "search for the step's paths with the learned potential PET-MAD and D3(BJ) (130 atoms): 622 s on 16 vCPUs (AMD EPYC).", "single points of a molecule or a capped cluster in HSE06-D3(BJ), ωB97M-V, r²SCAN+rVV10, in a triple-zeta basis, in PySCF, 3 runs (19 atoms): 243 to 267 s each on 8 vCPUs (AMD EPYC).", "CCSD(T) of a molecule or a capped cluster in a triple-zeta basis, with MP2 in a quadruple-zeta one, in PySCF, 3 runs (19 atoms): 624 to 1,097 s each on 16 vCPUs (AMD EPYC)."]}